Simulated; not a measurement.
{"material": "amorphous SiO₂/largely crystalline HfO₂ with an oxide layer of 75% Y and 25% Li", "family": "dipole layers between amorphous silica and largely crystalline hafnia", "design": {"dopant": "Li", "codopant": "Y", "share": 75}, "added_cations_1e14_per_cm2": {"Li": 1.81, "Y": 5.44}, "method": "Learned potentials made this structure. NEP89 quenched the two films, and PET-MAD relaxed them, and then, with every mass set to 25 u, melted the middle of the stack at 5000 K, held it at 3200 K for 4.5 ps, cooled it to 1400 K in 9 ps and then to 100 K, and relaxed it. r²SCAN at 500 eV (PAW, Γ point, dipole correction) then relaxed it for up to 12 steps, towards 0.12 eV/Å. Atoms tagged 0 stayed where the potentials put them, and those tagged 2 moved as one body. The undoped stacks' and crystalline oxides' values were calculated beforehand in the DFT code, with the same PAW files. A threshold shift is the vacuum step of a blank, which is the same stack with a layer of HfO₂, less this stack's.", "check_against_measurements": "This method missed its check: for six elements, differences between mean shifts were 0.32 V off, where 0.25 was allowed and predicting no change gives 0.44. That supports a large change's direction, and not its size. The other quantities are unchecked. No measured shift was compared for Li. Measured with Y alone, in other stacks: −0.14 V for 0.1 nm of its oxide, and −0.22 V for 0.7 nm (Zheng et al., IEEE Transactions on Electron Devices, 2022).", "limits": "There is no silicon channel, gate metal or fixed charge, and the layer was put at the interface by hand. The potentials have no explicit long-range electrostatics. PET-MAD's energies favour large dipoles more than r²SCAN's do, so it probably exaggerates differences between layers. The slab's free faces can set its gap. The melt's height is fixed by an assumed volume for each oxide, which the added thickness mostly repeats.", "note": "This is one small glass. Its step scatters from glass to glass by 0.6 to 1.2 V, depending on the layer, so only the mean of many is a prediction. A state's shares are as the DFT code divides it among the atoms, and another division would give other shares.", "zero_of_the_shifts": "The blank only adds HfO₂ to HfO₂, which should shift nothing, yet its vacuum step lies 0.26 ± 0.05 V from that of the stack with no layer, for an unknown cause. So the zero of these shifts is unsure by about that much, and those from the blank were mostly more negative than the measured ones.", "threshold_shift_of_all_cells_V": {"mean": -0.529, "standard_error": 0.073, "cells": 128, "mean_from_the_stack_with_no_layer": -0.265}, "r2SCAN": {"vacuum_step_hafnia_less_silica_eV": -0.626, "slab_gap_eV": 4.171, "highest_filled_state_shares": {"Si": 0.0, "O": 0.94, "Hf": 0.03, "Li": 0.01, "Y": 0.02}, "lowest_empty_state_shares": {"Si": 0.0, "O": 0.4, "Hf": 0.6, "Li": 0.0, "Y": 0.01}, "threshold_shift_V": -0.614, "largest_force_left_eV_per_angstrom": 0.062, "dopants": {"Li": {"effective_coordination_number": 3.77, "oxygen_bond_angstrom": 1.958, "share_of_its_oxygens_on_Si": 0.22, "share_of_its_oxygens_on_Hf": 0.67}, "Y": {"effective_coordination_number": 5.05, "oxygen_bond_angstrom": 2.254, "share_of_its_oxygens_on_Si": 0.36, "share_of_its_oxygens_on_Hf": 0.76}}, "Si_O_Si_bridges": 42, "oxygens_on_one_Si": 12, "O_O_bonds": 0}, "structure_from_the_learned_potentials": {"cell_angstrom": [10.5, 10.5, 29.0], "elements": "Si Si O O O O Si Si O Si Si Si O O Si O O O O O Si Si Si O Si Si O O Si Si O Si O O O O O Si Si O O O O O O O O O O O Si O Si O O O Si O O O Si O O O O O O O O Si Si O O O O O Hf Hf Hf O O O Hf O O O O O Hf O Hf O Hf O O O O Hf O O Hf O Hf Hf Hf O O Hf Hf O Hf O O O O O Hf O O O O O Hf Hf Hf O Hf O Hf O O O O O O Hf O O O O O Hf O Hf O Li Y Y Y O O Li O O O O O O O Y Y Y", "tags": "111011101000100000101010100111110001000011100110010010100101111001100101112111111212122221212121122212221112112222121112212121122211112222221121111111111111111111", "positions_angstrom": [[3.978, 3.304, 10.063], [8.114, 1.04, 9.302], [1.876, 5.565, 9.448], [2.651, 1.291, 7.295], [9.046, 0.316, 10.466], [10.335, 8.443, 14.469], [8.805, 8.865, 14.324], [8.625, 1.405, 6.186], [7.822, 7.661, 14.784], [2.862, 2.906, 7.226], [1.826, 6.92, 8.579], [10.411, 3.842, 6.136], [2.789, 6.072, 11.787], [6.499, 3.457, 7.459], [7.624, 4.631, 7.503], [4.256, 3.054, 6.304], [7.015, 5.874, 6.679], [8.949, 10.359, 5.763], [1.99, 6.097, 14.31], [7.37, 8.236, 5.638], [1.62, 8.86, 11.118], [3.783, 0.12, 7.333], [1.872, 5.049, 10.955], [3.461, 9.398, 6.302], [8.983, 9.314, 11.148], [7.291, 8.768, 8.844], [8.755, 1.414, 7.829], [9.425, 5.11, 13.549], [8.727, 4.255, 14.725], [7.147, 3.956, 10.206], [9.78, 2.782, 12.175], [2.8, 6.888, 13.158], [2.096, 7.242, 5.433], [6.136, 8.044, 7.954], [7.091, 1.838, 5.7], [8.473, 10.175, 15.241], [9.135, 4.276, 7.049], [0.604, 6.722, 5.92], [6.324, 7.329, 6.49], [3.176, 3.6, 8.684], [5.969, 9.117, 13.353], [5.472, 3.996, 10.276], [7.503, 2.387, 9.928], [7.843, 4.937, 9.067], [9.776, 2.42, 5.554], [8.628, 9.468, 12.742], [1.794, 8.09, 9.697], [1.421, 3.504, 6.719], [3.222, 7.095, 7.755], [0.315, 5.006, 11.378], [3.409, 7.758, 6.277], [8.639, 8.682, 7.885], [9.501, 4.334, 12.085], [4.869, 7.239, 5.768], [4.28, 6.858, 13.849], [10.0, 7.893, 5.655], [8.78, 8.806, 6.236], [2.809, 3.701, 11.148], [7.026, 10.352, 9.092], [7.982, 4.524, 11.472], [5.609, 0.08, 12.847], [7.922, 8.353, 10.328], [4.123, 1.718, 10.118], [5.224, 0.85, 7.108], [3.758, 9.966, 8.794], [5.01, 10.265, 11.341], [2.21, 8.332, 12.588], [0.204, 5.249, 5.299], [0.657, 6.54, 7.537], [3.835, 0.153, 10.292], [5.748, 2.313, 6.587], [0.018, 8.859, 11.236], [0.782, 9.455, 20.064], [8.83, 10.022, 18.883], [7.816, 2.484, 23.695], [8.836, 2.726, 18.928], [7.297, 5.802, 17.509], [2.148, 2.354, 17.686], [4.983, 4.329, 19.595], [1.04, 0.83, 13.842], [7.479, 1.861, 16.511], [2.566, 5.989, 23.689], [5.355, 7.712, 19.541], [10.258, 2.487, 23.638], [5.983, 2.48, 20.069], [7.818, 5.983, 23.69], [2.56, 9.488, 23.693], [10.212, 7.74, 21.682], [8.963, 7.736, 23.268], [2.377, 3.474, 16.046], [6.376, 9.484, 22.168], [0.872, 2.451, 20.01], [8.964, 0.733, 23.27], [5.867, 9.582, 20.073], [7.489, 4.231, 21.879], [0.425, 7.672, 17.968], [2.47, 6.104, 17.122], [3.71, 0.735, 23.268], [4.962, 0.734, 21.683], [7.491, 0.732, 21.882], [6.222, 2.184, 14.783], [4.963, 7.733, 21.681], [3.71, 7.737, 23.265], [3.712, 4.236, 23.27], [4.658, 0.938, 19.577], [3.873, 6.034, 19.53], [3.67, 2.956, 18.905], [1.127, 5.989, 22.162], [10.394, 0.606, 19.53], [6.324, 5.975, 20.081], [6.376, 5.983, 22.167], [7.49, 7.735, 21.88], [4.962, 4.234, 21.685], [10.214, 0.735, 21.682], [5.387, 9.158, 16.147], [10.259, 5.988, 23.635], [2.199, 6.986, 18.789], [6.2, 4.272, 18.008], [7.044, 7.767, 18.216], [2.24, 7.739, 21.874], [2.241, 0.738, 21.877], [2.899, 0.492, 18.718], [6.375, 2.481, 22.168], [9.46, 2.522, 17.016], [1.124, 9.488, 22.163], [5.47, 0.569, 17.859], [5.819, 7.793, 14.799], [10.254, 9.488, 23.638], [1.127, 2.487, 22.165], [2.565, 2.488, 23.694], [0.952, 5.893, 20.027], [0.434, 3.794, 17.74], [8.874, 5.714, 18.913], [7.308, 3.705, 14.229], [5.001, 9.484, 23.636], [8.963, 4.232, 23.266], [5.007, 2.484, 23.642], [5.009, 5.988, 23.641], [7.812, 9.484, 23.701], [2.241, 4.237, 21.879], [2.371, 8.784, 15.893], [10.155, 4.247, 19.526], [10.213, 4.233, 21.68], [3.609, 9.831, 16.989], [8.639, 4.967, 16.191], [6.97, 2.556, 18.401], [3.762, 5.169, 15.612], [7.274, 10.014, 17.232], [2.74, 2.026, 14.382], [3.708, 8.42, 18.572], [4.584, 0.849, 13.873], [1.425, 9.568, 14.291], [6.866, 1.146, 13.092], [0.308, 1.167, 17.554], [9.659, 2.915, 15.02], [2.948, 1.059, 16.271], [2.386, 10.284, 10.947], [4.677, 3.349, 14.776], [5.763, 6.219, 16.16], [0.873, 7.186, 15.881], [9.519, 1.192, 13.474], [9.463, 7.877, 19.49]]}, "structure_after_r2SCAN": {"cell_angstrom": [10.5, 10.5, 29.0], "elements": "Si Si O O O O Si Si O Si Si Si O O Si O O O O O Si Si Si O Si Si O O Si Si O Si O O O O O Si Si O O O O O O O O O O O Si O Si O O O Si O O O Si O O O O O O O O Si Si O O O O O Hf Hf Hf O O O Hf O O O O O Hf O Hf O Hf O O O O Hf O O Hf O Hf Hf Hf O O Hf Hf O Hf O O O O O Hf O O O O O Hf Hf Hf O Hf O Hf O O O O O O Hf O O O O O Hf O Hf O Li Y Y Y O O Li O O O O O O O Y Y Y", "tags": "111011101000100000101010100111110001000011100110010010100101111001100101112111111212122221212121122212221112112222121112212121122211112222221121111111111111111111", "positions_angstrom": [[3.925, 3.302, 10.093], [8.095, 1.051, 9.31], [1.772, 5.533, 9.407], [2.651, 1.291, 7.295], [8.958, 0.316, 10.534], [9.957, 8.334, 14.368], [8.44, 8.795, 14.295], [8.625, 1.405, 6.186], [7.503, 7.558, 14.796], [2.862, 2.906, 7.226], [1.826, 6.92, 8.579], [10.411, 3.842, 6.136], [2.684, 6.144, 11.659], [6.499, 3.457, 7.459], [7.624, 4.631, 7.503], [4.256, 3.054, 6.304], [7.015, 5.874, 6.679], [8.949, 10.359, 5.763], [1.633, 5.969, 14.091], [7.37, 8.236, 5.638], [1.493, 8.87, 11.092], [3.783, 0.12, 7.333], [1.766, 5.057, 10.929], [3.461, 9.398, 6.302], [8.863, 9.268, 11.149], [7.291, 8.768, 8.844], [8.755, 1.414, 7.829], [9.178, 5.04, 13.661], [8.209, 4.156, 14.64], [7.112, 3.976, 10.208], [9.698, 2.816, 12.155], [2.529, 6.852, 13.083], [2.096, 7.242, 5.433], [6.136, 8.044, 7.954], [7.091, 1.838, 5.7], [8.078, 10.102, 15.182], [9.135, 4.276, 7.049], [0.604, 6.722, 5.92], [6.324, 7.329, 6.49], [3.176, 3.6, 8.684], [5.726, 9.004, 13.356], [5.434, 3.978, 10.28], [7.493, 2.408, 9.924], [7.843, 4.937, 9.067], [9.776, 2.42, 5.554], [8.353, 9.377, 12.684], [1.738, 8.096, 9.677], [1.421, 3.504, 6.719], [3.222, 7.095, 7.755], [0.235, 5.062, 11.469], [3.409, 7.758, 6.277], [8.639, 8.682, 7.885], [9.411, 4.363, 12.142], [4.869, 7.239, 5.768], [3.961, 6.742, 13.809], [10.0, 7.893, 5.655], [8.78, 8.806, 6.236], [2.716, 3.719, 11.134], [7.026, 10.352, 9.092], [7.917, 4.58, 11.473], [5.389, -0.059, 12.778], [7.852, 8.294, 10.302], [4.037, 1.709, 10.206], [5.224, 0.85, 7.108], [3.758, 9.966, 8.794], [4.888, 10.098, 11.256], [2.013, 8.336, 12.571], [0.204, 5.249, 5.299], [0.657, 6.54, 7.537], [3.729, 0.132, 10.281], [5.748, 2.313, 6.587], [-0.108, 8.822, 11.188], [0.088, 9.149, 19.864], [8.158, 9.815, 18.717], [7.022, 2.219, 23.512], [8.07, 2.614, 18.678], [6.605, 5.508, 17.539], [1.495, 2.082, 17.381], [4.17, 4.065, 19.41], [0.616, 0.647, 13.623], [6.776, 1.713, 16.291], [1.772, 5.723, 23.506], [4.64, 7.461, 19.369], [9.464, 2.221, 23.455], [5.209, 2.241, 19.886], [7.024, 5.717, 23.507], [1.765, 9.222, 23.51], [9.418, 7.474, 21.498], [8.168, 7.47, 23.085], [1.844, 3.245, 15.8], [5.582, 9.218, 21.985], [0.089, 2.187, 19.867], [8.169, 0.468, 23.087], [5.1, 9.332, 19.902], [6.695, 3.965, 21.695], [-0.269, 7.368, 17.701], [1.85, 5.829, 16.953], [2.916, 0.47, 23.085], [4.168, 0.468, 21.5], [6.697, 0.466, 21.699], [5.773, 2.175, 14.541], [4.168, 7.468, 21.498], [2.916, 7.471, 23.082], [2.918, 3.97, 23.087], [3.94, 0.677, 19.4], [3.131, 5.812, 19.406], [2.873, 2.708, 18.717], [0.332, 5.723, 21.979], [9.759, 0.327, 19.334], [5.595, 5.672, 19.843], [5.582, 5.717, 21.984], [6.696, 7.47, 21.697], [4.168, 3.969, 21.502], [9.419, 0.47, 21.499], [4.853, 8.931, 16.028], [9.465, 5.722, 23.452], [1.498, 6.758, 18.58], [5.328, 4.018, 17.776], [6.406, 7.524, 18.134], [1.446, 7.474, 21.691], [1.447, 0.473, 21.694], [2.208, 0.231, 18.461], [5.581, 2.216, 21.985], [8.775, 2.308, 16.845], [0.329, 9.223, 21.98], [4.851, 0.376, 17.726], [5.484, 7.604, 14.743], [9.46, 9.223, 23.454], [0.333, 2.222, 21.982], [1.771, 2.222, 23.511], [0.246, 5.66, 19.832], [-0.195, 3.524, 17.548], [8.212, 5.478, 18.83], [6.81, 3.764, 13.975], [4.207, 9.218, 23.452], [8.169, 3.967, 23.082], [4.213, 2.218, 23.459], [4.214, 5.722, 23.458], [7.017, 9.219, 23.518], [1.447, 3.972, 21.695], [1.847, 8.453, 15.746], [9.505, 3.996, 19.341], [9.419, 3.968, 21.497], [3.022, 9.573, 16.789], [8.001, 4.688, 16.17], [6.161, 2.311, 18.163], [3.287, 4.996, 15.496], [6.665, 9.856, 17.065], [2.314, 1.837, 14.144], [3.038, 8.164, 18.362], [4.286, 0.751, 13.689], [0.968, 9.435, 14.288], [6.604, 1.053, 12.967], [-0.371, 0.935, 17.369], [9.019, 2.729, 14.864], [2.349, 0.774, 15.995], [2.253, 10.3, 10.9], [4.163, 3.243, 14.538], [5.284, 6.034, 16.051], [0.275, 6.829, 15.631], [9.131, 1.125, 13.259], [8.776, 7.625, 19.268]]}, "run_times": ["melt and quench of 2 cells with the learned potential PET-MAD, 64 runs (162 atoms): 1,920 to 5,790 s each on 4 vCPUs (AMD EPYC, Intel Xeon).", "r²SCAN relaxation, 128 runs (162 atoms): 92 to 1,271 s each on 16 vCPUs (AMD EPYC, Intel Xeon).", "HSE06 single point, 4 runs (162 atoms): 438 to 804 s each on 16 vCPUs (AMD EPYC, Intel Xeon)."]}